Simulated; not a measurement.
{"property": "binding energies and charge levels of a defect pair", "host": "θ-Al₂O₃", "formula": "Al2O3", "space_group": "C2/m", "defect": "Ga on a site of Al next to Mg on a site of Al", "symbol": "Ga_Al–Mg_Al", "method": "The defects' values and the gaps are calculated by DFT, and not measured. The main ones are the hybrid HSE06's, with PBE0's and r²SCAN's beside them where those were obtained. The program is the DFT code (and for some runs version 0.2.0), a plane-wave PAW code, at 420 eV, with one mean-value k-point in each supercell. In every functional the cell is held at r²SCAN's lattice, and the host's sites and the distances between them are r²SCAN's. At each charge r²SCAN relaxed many starts in the small cell (sites, bonds made or broken, spins and random moves), and the best of those in the main cell. HSE06 then relaxed the best few at the charges that might be stable, with further starts where a carrier might settle on one atom. PBE0, whose gap is wider, relaxed HSE06's lowest states again. Charged cells have Kumagai and Oba's correction (Phys. Rev. B 89, 195205), by our own code, with the static permittivity. Band edges are the perfect crystal's in the same functional, a hybrid's from a coarse mesh plus r²SCAN's change to a fine one, and they aren't shifted to the measured gap. As a check of the size, r²SCAN's lowest structures were relaxed again in the large cell. There is no spin–orbit coupling, dispersion term or vibrational energy. Each run's spin is collinear and fixed. Open shells with no net spin were tried only on dangling bonds in a covalent crystal, or where some moments had turned over by themselves. Holes on separate anions were mostly tried only with parallel spins, so their net spin is undecided.", "known_error": "Against 60 measured levels of pairs, most of them in Si and none a deep one in an oxide, this method's HSE06 missed by 0.09 eV on average and by at most 0.42, so close levels or spins may be in the wrong order, and 14 of the 60 came out metastable or at or beyond a band's edge. Against 18 measured binding energies HSE06 missed by 0.21 eV on average and by at most 0.74, nearly always binding too strongly. Other functionals' values weren't checked against measurements. Levels in wide-gap oxides and nitrides are probably less sure, since they move with the share of exact exchange. The large cell moved about 95% of r²SCAN's levels and bindings by 0.09 eV or less, though it tends to move a layered host's further. Searching 61 defects again, with three times the random moves, found a lower state in HSE06 for 5 of them, by 0.2 to 0.5 eV, and at 7 of 183 stable charges.", "definitions": "The two parts are nearest neighbours of their kinds of site, and an interstitial lies beside its partner or on an atom beside it. A binding energy is the separate parts' energy less the pair's, so it's positive where they attract. At a fixed charge the parts share it in the cheapest way that their counted states allow, which may leave a hole (h⁺) or an electron (e⁻) to the crystal. At a given Fermi level each has its own stable charge, and electrons come and go at that level. A neutral defect is the lowest of its neutral state and its charged ones with their carriers given to the crystal, at the band's edge or self-trapped. Each charge has the lowest sites, shape and spin that were found for it, so a level may join states on unlike sites. Levels are thermodynamic. Stable charges, structures and unlabelled values are HSE06's. A level at or just beyond an edge is of a localised state, and may lie inside the real gap, above all where HSE06's is too narrow. Another functional's values are for the same charges, from its own valence band, and may lie outside its own gap. They're left out where no such state was obtained in it, or its lowest isn't counted. A state isn't counted if a carrier has over 30% of its weight spread on the far half of the atoms, so shallow, hydrogen-like levels are missing, and such a donor or acceptor shows as charged across the gap. Nor is one in which the host breaks down at an extreme charge, by joining its anions with more holes than the parts bring or by further atoms leaving their sites, though most that have a milder charge's shape do count, as do most pairs with v_O at +2. Such states weren't searched in full. A state's energy is its cell's less the perfect cell's, with its electrons exchanged at the valence band's top and no reservoir for its atoms. Its nearest atoms are in Å from its middle. An atom's moment is the spin in its share of the cell, which can be a neighbour's dangling bond's. A small v is a vacancy.", "notes_with_values_in_HSE06_unless_they_name_another_method": [], "band_gap_eV": {"HSE06": 6.57, "PBE0": 7.32, "r2SCAN": 5.55}, "binding_energies": {"at_fixed_charge": [{"reaction": "Ga_Al(0) + Mg_Al(+1) → Ga_Al–Mg_Al(+1)", "binding_eV": {"HSE06": -0.01, "PBE0": -0.01}}, {"reaction": "Ga_Al(0) + Mg_Al(0) → Ga_Al–Mg_Al(0)", "binding_eV": {"HSE06": -0.01, "PBE0": -0.01, "r2SCAN": -0.01, "r2SCAN_in_the_large_cell": -0.01}}, {"reaction": "Ga_Al(0) + Mg_Al(-1) → Ga_Al–Mg_Al(-1)", "binding_eV": {"HSE06": -0.01, "PBE0": -0.01, "r2SCAN": -0.01, "r2SCAN_in_the_large_cell": -0.01}}], "by_fermi_level_in_HSE06": [{"fermi_level": "the valence band's top", "reaction": "Ga_Al(0) + Mg_Al(+1) → Ga_Al–Mg_Al(+1)", "binding_eV": {"HSE06": -0.01}}, {"fermi_level": "mid-gap", "reaction": "Ga_Al(0) + Mg_Al(-1) → Ga_Al–Mg_Al(-1)", "binding_eV": {"HSE06": -0.01}}, {"fermi_level": "the conduction band's bottom", "reaction": "Ga_Al(0) + Mg_Al(-1) → Ga_Al–Mg_Al(-1)", "binding_eV": {"HSE06": -0.01}}], "between_neutral_defects_in_HSE06": {"binding_eV": {"HSE06": -0.01}, "with_their_carriers_in_the_crystal": []}, "further_apart_in_r2SCAN": {"charge": -1, "about": "Some pairings beyond nearest neighbours, on the nearest pair's kinds of site, each relaxed once at its spin, with no search. A negative energy means that it's bound more strongly.", "pairings": [{"sites_apart_Å": 4.31, "energy_above_the_nearest_pair_eV": {"r2SCAN": -0.01}}]}}, "stable_charges_in_HSE06": [1, 0, -1], "charge_transition_levels": [{"transition": "(+1/0)", "above_valence_band_eV": {"HSE06": 0.18, "PBE0": 0.56}, "below_conduction_band_in_HSE06_eV": 6.39}, {"transition": "(0/-1)", "above_valence_band_eV": {"HSE06": 0.57, "PBE0": 0.96, "r2SCAN": 0.24, "r2SCAN_in_the_large_cell": 0.2}, "below_conduction_band_in_HSE06_eV": 6.0}], "parts_alone": {"Ga_Al": {"stable_charges_in_HSE06": [0], "charge_transition_levels": [], "levels_at_or_just_beyond_an_edge_in_HSE06": [{"transition": "(0/-1)", "above_valence_band_eV": {"HSE06": 6.81, "PBE0": 7.21, "r2SCAN": 5.92, "r2SCAN_in_the_large_cell": 5.9}, "below_conduction_band_in_HSE06_eV": -0.24, "below_conduction_band_in_PBE0_eV": 0.11}]}, "Mg_Al": {"stable_charges_in_HSE06": [1, 0, -1], "charge_transition_levels": [{"transition": "(+1/0)", "above_valence_band_eV": {"HSE06": 0.18, "PBE0": 0.56}, "below_conduction_band_in_HSE06_eV": 6.39}, {"transition": "(0/-1)", "above_valence_band_eV": {"HSE06": 0.57, "PBE0": 0.95, "r2SCAN": 0.24, "r2SCAN_in_the_large_cell": 0.21}, "below_conduction_band_in_HSE06_eV": 6.0}]}}, "states": [{"method": "HSE06", "charge": 2, "stable_for_fermi_levels_eV": null, "net_spin_μB": 3, "structure": "One Ga lies on a 4-fold site of Al, with 4 O at 1.79 to 1.91 Å. One Mg lies on a 6-fold site of Al, with 6 O at 1.98 to 2.11 Å. Those two atoms are 3.25 Å apart. Its largest moments, in μB, are 0.80 on O, 0.79 on O, 0.47 on O and 0.46 on O.", "energy_eV": {"HSE06": -4624.644}, "of_which_Kumagai_Oba_correction_eV": 0.799}, {"method": "HSE06", "charge": 1, "stable_for_fermi_levels_eV": [0.0, 0.18], "net_spin_μB": 2, "structure": "One Ga lies on a 4-fold site of Al, with 4 O at 1.81 to 1.85 Å. One Mg lies on a 6-fold site of Al, with 6 O at 1.94 to 2.12 Å. Those two atoms are 3.23 Å apart. Its largest moments, in μB, are 0.80 on O and 0.80 on O.", "energy_eV": {"HSE06": -4624.979}, "of_which_Kumagai_Oba_correction_eV": 0.209, "nearest_atoms": ["Ga 0.70 0.74 -1.25", "Mg -0.70 -0.74 1.25", "O 0.28 0.72 -3.01", "O 1.68 2.24 -0.93", "O 1.64 -0.79 -0.91", "O -0.64 0.85 0.01", "O 1.16 -0.73 1.78", "O -2.64 -0.74 0.73", "O -0.60 -2.31 -0.03", "O -1.02 -2.31 2.60", "O -1.04 0.86 2.61"], "next_state_found": {"method": "HSE06", "higher_by_eV": {"HSE06": 0.06}, "net_spin_μB": 2, "structure": "One Ga lies on a 4-fold site of Al, with 4 O at 1.80 to 1.90 Å. One Mg lies on a 6-fold site of Al, with 6 O at 1.96 to 2.12 Å. Those two atoms are 3.32 Å apart. Its largest moments, in μB, are 0.80 on O, 0.52 on O and 0.41 on O."}}, {"method": "HSE06", "charge": 0, "stable_for_fermi_levels_eV": [0.18, 0.57], "net_spin_μB": 1, "structure": "One Ga lies on a 4-fold site of Al, with 4 O at 1.82 to 1.84 Å. One Mg lies on a 6-fold site of Al, with 6 O at 1.96 to 2.13 Å. Those two atoms are 3.31 Å apart. Its largest moments, in μB, are 0.80 on O.", "energy_eV": {"HSE06": -4624.804}, "of_which_Kumagai_Oba_correction_eV": 0, "nearest_atoms": ["Ga 0.71 0.76 -1.28", "Mg -0.71 -0.76 1.28", "O 0.30 0.76 -3.05", "O 1.67 -0.76 -0.97", "O 1.70 2.28 -0.98", "O -0.62 0.87 -0.02", "O 1.20 -0.68 1.71", "O -1.09 -2.28 2.51", "O -2.64 -0.68 0.65", "O -0.59 -2.27 -0.10", "O -1.03 0.90 2.57"], "next_state_found": {"method": "HSE06", "higher_by_eV": {"HSE06": 0.04}, "net_spin_μB": 1, "structure": "One Ga lies on a 4-fold site of Al, with 4 O at 1.82 to 1.83 Å. One Mg lies on a 6-fold site of Al, with 6 O at 1.98 to 2.11 Å. Those two atoms are 3.14 Å apart. Its largest moments, in μB, are 0.58 on O and 0.32 on O."}}, {"method": "HSE06", "charge": -1, "stable_for_fermi_levels_eV": [0.57, 6.57], "net_spin_μB": 0, "structure": "One Ga lies on a 4-fold site of Al, with 4 O at 1.82 to 1.83 Å. One Mg lies on a 6-fold site of Al, with 6 O at 1.98 to 2.14 Å. Those two atoms are 3.34 Å apart.", "energy_eV": {"HSE06": -4624.234}, "of_which_Kumagai_Oba_correction_eV": 0.146, "nearest_atoms": ["Ga 0.72 0.73 -1.32", "Mg -0.72 -0.73 1.32", "O 0.31 0.72 -3.10", "O -0.62 0.83 -0.08", "O 1.69 -0.79 -1.03", "O 1.72 2.24 -1.04", "O 1.23 -0.73 1.64", "O -1.09 -2.32 2.48", "O -1.10 0.86 2.49", "O -2.64 -0.74 0.58", "O -0.58 -2.30 -0.13"], "next_state_found": {"method": "HSE06", "higher_by_eV": {"HSE06": 0.16}, "net_spin_μB": 0, "structure": "One Ga lies on a 6-fold site of Al, with 6 O at 1.94 to 2.09 Å. One Mg lies on a 6-fold site of Al, with 6 O at 1.97 to 2.14 Å. Those two atoms are 3.01 Å apart."}}, {"method": "HSE06", "charge": -2, "stable_for_fermi_levels_eV": null, "net_spin_μB": 1, "structure": "One Ga lies on a 4-fold site of Al, with 4 O at 1.86 to 1.96 Å. One Mg lies on a 6-fold site of Al, with 6 O at 1.97 to 2.14 Å. Those two atoms are 3.36 Å apart. Its largest moments, in μB, are 0.34 on Ga, 0.15 on Al and 0.12 on O.", "energy_eV": {"HSE06": -4617.063}, "of_which_Kumagai_Oba_correction_eV": 0.646}, {"method": "HSE06", "charge": -3, "stable_for_fermi_levels_eV": null, "net_spin_μB": 0, "structure": "One Ga lies 0.35 Å from a 4-fold site of Al, with 4 O at 1.98 to 2.55 Å and 1 Al at 2.56 Å. One Mg lies on a 6-fold site of Al, with 6 O at 2.00 to 2.26 Å. Those two atoms are 2.79 Å apart. Of the host's other atoms, these have drawn together: Al–O from 3.21 to 2.09 Å and O–Al from 3.30 to 2.05 Å.", "energy_eV": {"HSE06": -4610.413}, "of_which_Kumagai_Oba_correction_eV": 1.456}], "search": {"charges_tried": [-3, -2, -1, 0, 1, 2], "r2SCAN_relaxations_in_the_small_cell": 310, "r2SCAN_relaxations_in_the_main_cell": 34, "HSE06_relaxations": 27}, "host_crystal": {"lattice": "relaxed in r²SCAN", "primitive_cell_Å": ["0.0000 2.9092 0.0000", "-1.3529 0.0000 5.4543", "5.9033 -1.4546 -0.0127"], "atoms_Å": ["Al 0.6674 0.0000 1.6106", "Al 3.8830 1.4546 3.8310", "Al 3.7904 0.0000 0.9883", "Al 0.7599 1.4546 4.4533", "O 1.0732 0.0000 3.3170", "O 3.4771 1.4546 2.1246", "O 1.9574 0.0000 0.3608", "O 2.5929 1.4546 5.0808", "O 4.8216 0.0000 4.1177", "O -0.2713 1.4546 1.3239"], "static_permittivity_in_r2SCAN_xx_yy_zz": [8.1, 8.5, 8.4], "supercells": {"small": {"atoms": 100, "nearest_image_Å": 10.2}, "main": {"atoms": 190, "nearest_image_Å": 12.9, "matrix": [[4, -1, 0], [1, -1, -2], [3, 2, 1]], "k_point": [0.188, 0.353, 0.25]}, "large": {"atoms": 380, "nearest_image_Å": 16.2}}}, "run_times": ["search of many r²SCAN relaxations, four at a time, in the small cell, 8 runs (100 atoms): 540 to 1,433 s each on 16 vCPUs (AMD EPYC).", "r²SCAN relaxation, in the main cell, 37 runs: 33 to 228 s each on 8 vCPUs (AMD EPYC).", "HSE06 band edges, in the primitive cell (10 atoms): 11 s on 32 vCPUs (AMD EPYC).", "r²SCAN band edges, in the primitive cell, 2 runs (10 atoms): 6 to 38 s each on 32 vCPUs (AMD EPYC).", "HSE06 relaxation, in the main cell, 28 runs: 5 to 27 s each on one H100.", "r²SCAN relaxation, in the large cell, 4 runs: 4 to 7 s each on one H100.", "PBE0 relaxation, in the main cell, 4 runs: 5 to 11 s each on one H100.", "PBE0 band edges, in the primitive cell (10 atoms): 12 s on 32 vCPUs (AMD EPYC)."]}